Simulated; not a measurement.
{"formula": "CsAg2MoBr8", "space_group": "P-1", "property": "refractive index and optical absorption", "method": {"name": "r²SCAN+U+rVV10 by independent particles, moved to HSE06's gap, without excitons, local fields, phonons or spin–orbit coupling", "program": "dft", "known_error": "We have no test on magnets, and in our tests on 54 other crystals with direct gaps over 1.2 eV, it missed the refractive index measured below the gap by 3% on average."}, "notes": ["The onsets share the error of HSE06's gap. In our one test on a magnet of a 4d or 5d metal HSE06's gap was about 2 eV wider than the measured one, and in 44 magnetic insulators of 3d metals it missed by 0.7 eV on average.", "Coordinates of k are in the reciprocal axes of the conventional cell.", "The remaining notes are on the crystal's structure and ground state.", "r²SCAN+U+rVV10 can choose the wrong magnetic order, or give one to a crystal that really has none."], "caution": "Some of these results are doubtful; see the notes after them.", "values": {"refractive_index_at_long_wavelengths": 3.11, "electronic_permittivity": 9.67, "refractive_index_at_589_nm": 2.06, "refractive_index_at_589_nm_by_polarisation": {"at 37° from c": 2.04, "at 22° from a": 1.92, "at 42° from b": 2.39}, "birefringence_at_long_wavelengths": 1.936, "birefringence_at_589_nm": 0.467, "abbe_number": null, "onset_of_direct_absorption_at_1_per_μm_eV": 0.48, "onset_above_band_gap_eV": 0.13, "onset_of_direct_absorption_at_10_per_μm_eV": 0.66, "direct_absorption_at_589_nm_per_μm": 18, "efficiency_of_an_ideal_solar_cell_0.5_μm_thick_by_direct_absorption_percent": 6.9}, "structure": {"cell": {"a": 6.582, "b": 6.869, "c": 8.974, "alpha": 73.71, "beta": 81.04, "gamma": 88.28}, "sites": [["Cs", "1a", 0, 0, 0], ["Ag", "2i", 0.5715, 0.5063, 0.7821], ["Mo", "1g", 0, 0.5, 0.5], ["Br", "2i", 0.1185, 0.5266, 0.7603], ["Br", "2i", 0.2737, 0.777, 0.338], ["Br", "2i", 0.2729, 0.2214, 0.4747], ["Br", "2i", 0.4887, 0.2318, 0.0555]], "relaxed_in": "r²SCAN+U+rVV10 (U = 2.7 eV on Mo)", "starting_structure": "a calculated one from the Alexandria database"}, "ground_state": {"method": "r²SCAN+U+rVV10", "program": "dft", "energy_above_hull_meV_per_atom": 62, "magnetic_order": "ferromagnetic"}, "notes_on_the_results": {"notes": ["Every transition is moved up by 0.24 eV, which makes the least direct gap 0.44 eV, as in HSE06. The band gap in HSE06 is 0.35 eV, and without phonons nothing is absorbed between the two.", "The transition across r²SCAN+U+rVV10's least direct gap, at the zone-boundary point k = (0.5, −0.5, 0), is weak: its Kane energy 2|p|²/m is 0.07 eV, as a mean over polarisations. No transition at that point up to 3.0 eV higher has a mean Kane energy of 1 eV.", "Some polarisation reaches 1 per μm at 0.44 eV, and at 0.67 eV all of them do, a spread of 0.23 eV. The first polarisation lies at 35° from b and the last at 31° from a, 89° apart.", "Up to 7 eV, the mean ε₂, smoothed by 0.1 eV, has peaks of 15 at 0.7 eV, 2.7 at 1.6 eV and 3.1 at 2.1 eV.", "Light of 589 nm lies above the direct gap, so the index there is the real part of a complex one, which we haven't tested and which can change fast with the wavelength. The mean index doesn't rise from 656 nm to 486, where it is 2.05 and 1.39, so it has no Abbe number.", "Sunlight (AM1.5G) offers 67.8 mA/cm² above the band gap of 0.35 eV, of which a film 500 nm thick on a mirror, with no reflection at its front, absorbs 65.5 by direct transitions. With only the radiative loss of a perfect absorber with that gap, a film's efficiency would be 6.9%. That is as uncertain as the absorption near the edge.", "The shift exceeds the gap that it corrects, so the strength of the absorption near the edge is uncertain. Where that absorption is strong, the index is uncertain too, even at long wavelengths. In a magnet one shift for all transitions is crude, and those within an ion's own shell, which colour many such crystals, are missing. Its magnetic order, with its orbitals, has less symmetry than the given structure, and so adds to any difference between polarisations. Domains, or warmth, would average that part out.", "The remaining notes are on the crystal's structure and ground state.", "The crystal's relaxation moved far from the starting structure.", "The gap in r²SCAN+U+rVV10 may be too narrow, but a U on Mo or W can also open a gap in a crystal that is really a metal."]}, "run_times": {"this_property": ["HSE06 single point with band energies, 3 runs (12 atoms, 24 k-points, spin-polarised): from 85 s (bands at 4 k-points) to 2.4 min (bands at 7 k-points) on 16 vCPUs (Intel Xeon), summing to 6.1 min.", "PBEsol+U single point, 6 runs (12 atoms, 8 k-points, spin-polarised): 15 to 22 s each on 4 vCPUs (Intel Xeon), summing to 1.9 min.", "PBEsol+U search for the lowest filling of the orbitals (12 atoms, 8 k-points, spin-polarised, light settings): 65 s on 4 vCPUs (Intel Xeon).", "r²SCAN+U+rVV10 single point with independent-particle optics (12 atoms, 240 k-points, 132 bands, k·p interpolation between the k-points, spin-polarised): 5.0 min on 16 vCPUs (Intel Xeon).", "r²SCAN+U+rVV10 single point with independent-particle optics (12 atoms, 240 k-points, 1 k-point for the optics, 22 empty bands, spin-polarised): 4.0 min on 16 vCPUs (Intel Xeon).", "Together these used 4.2 vCPU-hours."]}}